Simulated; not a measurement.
{"title": "HF breaking the Ge–Ge chain bond of (*Ge)(*GeH)₂Ge(CH₃), on Ge(110), with one H on each top Ge atom", "sort": "cleavage of a chain bond", "process": "chemical etching, by neutral molecules or atoms in a vacuum, with no ions, light or solvent", "equation": "(*Ge)(*GeH)₂Ge(CH₃) + HF(g) → (*Ge)(*GeH)GeF(CH₃) + *GeH₂", "notation": "A star marks an atom that is bound to the rest of the solid, a dot a dangling bond, and (g) one molecule or atom in the gas.", "surface": "Ge(110), with one H on each top Ge atom. On the reacting Ge atom, CH₃ took the place of H.", "molecules": ["HF, hydrogen fluoride"], "series": [{"series": "A molecule breaks one of a surface atom's bonds (the proton's relay: none; the surface: Ge(110), with one H on each top Ge atom; the site: 1; the bond: to *GeH (a chain bond); the atom's end groups: (CH₃); the atom's bonds to the solid: 3)", "what_changes": "the etchant", "here": "HF"}, {"series": "A molecule breaks one of a surface atom's bonds (the etchant: HF; the proton's relay: none; the surface: Ge(110), with one H on each top Ge atom; the site: 1; the bond: to *GeH (a chain bond); the atom's bonds to the solid: 3)", "what_changes": "the atom's end groups", "here": "(CH₃)"}, {"series": "A molecule breaks one of a surface atom's bonds (the etchant: HF; the proton's relay: none; the atom's end groups: (CH₃); the atom's bonds to the solid: 3; the kind of bond: one to the solid)", "what_changes": "the surface and its site", "here": "Ge(110), with one H on each top Ge atom; site 1; (*Ge)(*GeH)₂Ge(CH₃); bond to *GeH (a chain bond)"}], "method": {"slab": "The slab was cut from the bulk crystal, with 5 atomic layers and an H-capped back. The lowest layer and its H are held. For this record DFT relaxed all but the 24 held atoms of the slab's 87 (Ge₆₀CH₂₆), in a periodic cell of 12.00 by 11.31 Å at 90° (1.36 nm²) that is 25 Å high. The cell's sides and the held atoms' places were set beforehand, with our DFT code, another plane-wave PAW code.", "dft": "Plane-wave PAW DFT in VASP 6.6.1, with a cutoff of 500 eV, a 2×2 mesh of k-points shifted from Γ by 0.5 and 0.5 of a step, Gaussian smearing of 0.01 eV and a dipole correction. Each gas is one molecule in a box, at the same cutoff. The PAW datasets are VASP's C_GW_new, F_GW_new, Ge_GW, Ge_d and H_GW, whose projectors are applied in real space on slabs. Of an element's two, the one with the d shell as valence is for its atoms in the bonds that the search named, those that leave, those bound to N, O or F before the step, and a gas's. Structures were converged on r²SCAN+rVV10's own forces, to 0.045 eV/Å unless a doubt says otherwise, by our optimiser, in which a learned potential only chooses the next point. Each energy is then a single point from a fresh start, with its total moment held at a whole number. Where a closed shell on a slab had orbitals that polarise easily, or a narrow gap, a start with opposed moments was tried too, and a triplet if that won, if the gap was narrow or, in r²SCAN+rVV10, if one atom had filled and empty levels close together. A molecule with a small gap was tried at other total moments. Other methods began from r²SCAN+rVV10's moments, and on a slab kept an open shell's total. The lowest state is given, and that search can miss a lower one. The values in HSE06-D3(BJ), rev-vdW-DF2 and RPBE are such single points on r²SCAN+rVV10's structures, and not those methods' own minima or saddles. RPBE has no dispersion term, so can put a state that dispersion binds, as it does a large adsorbed molecule, far too high. The values on a finer k-mesh are single points on the same structures. Short launches in RPBE start each run, seed its spins, and print the charges of r²SCAN+rVV10's orbitals, which they then hold still. Their energies and forces, of which VASP can warn, aren't used. HSE06's exact exchange is on VASP's coarser grid (PRECFOCK = Fast), which by an estimate puts about 1% of such cases off by 0.02 to 0.05 eV, or over 10% of a small value.", "search": "Paths were searched with the potential PET-MAD (PET-MAD-S 1.6, learned from r²SCAN without spin), with D3(BJ) added. From 2 choices of reacting atoms it relaxed 106 poses with the bonds half made, tried to climb from 14 of them to saddles, and drove the bonds from 10 other starts, and found 6 paths, repeats included. 3 of the lowest paths were then tried in DFT. The record gives one that runs downhill from the gas if there is one, and otherwise the lowest, preferring those without side reactions. Each saddle has a negative curvature in DFT, and was followed down on both sides. A lower path, or another reaction altogether, may exist. Any barrier between the gas and the path's start wasn't searched for in DFT. Beside those counts, a second search from 29 new starts, with another learned potential, offered DFT two further paths. The path that is given came from it. The lowest product was also sought by a second search, from new starts.", "clusters": "A value “on a cluster” is the slab's in HSE06-D3(BJ), plus the named method's less HSE06-D3(BJ)'s on CH17FGe6, which is cut from each structure around the reacting atoms, with H on its 10 cut bonds. A gas is its own cluster. Those runs are PySCF's, all-electron and scalar-relativistic (X2C), with density fitting and no counterpoise correction. The functionals are in x2c-TZVPPall with added diffuse functions, and the VV10 and rVV10 terms are evaluated on densities that were converged without them. Whatever the cluster leaves out, such as most of a molecule's binding by dispersion, stays the hybrid's. As a test of the cut, the change from r²SCAN+rVV10 to HSE06-D3(BJ) in the barrier differs by 0.04 eV between cluster and slab, or 2% of that value. In six steps of deposition, ωB97M-V's values on a cluster lay a mean 0.07 eV (6%) from its values on the whole slab in our DFT code, mostly binding more, and 0.19 eV (25%) for one adsorption.", "zero_point_terms": "They are harmonic, from the vibrations of 15 atoms at and around the reacting bonds, with all the others held. DFT's are from central differences of 0.03 Å, which soften the turning of an X–H, so that a free H₂'s or HF's reads up to about 200i cm⁻¹. "}, "known_errors": ["Where 17 saddles from the same search were set against experiments, mostly for small molecules on silicon and metals, r²SCAN+rVV10's energy from the gas was off by 0.38 eV on average (70% of their mean size), and too low in 16. Against seven measured activation energies of eliminations from silanes, halodisilanes and germanes in the gas, r²SCAN+rVV10 with zero-point terms was off by 0.18 eV on average (8%), and missed our mark on the changes between like reactions (0.28 eV off, or about 100% of their mean size). On those molecules ωB97M-V (7%) and CCSD(T) (5%) met our marks. The highest step of one atom's removal didn't predict the measured activation energies of eight whole etches of Si and SiO₂, and missed our mark. Three of those, all by halogens or their atoms, had a stage for which no path to a stable product was found, and the other five were off by 0.8 eV on average (about 80%). These checks, and any counts of repeated searches, are from calculations in our DFT code, another code. The quickest 26 of 28 steps that were searched afresh in both codes had the same sort of outcome, though in one a search found only a part of the path. Their r²SCAN+rVV10 barriers and other energies differed by a mean 0.018 eV (under 2%), and by at most 0.05 eV but for two reaction energies (0.13 and 0.28 eV), whose searches probably found different products. The other 2 weren't compared.", "In a random 44 steps with a whole barrier, a harder search from another seed moved that by a mean 0.04 eV (3%), and lowered no highest saddle by over 0.05 eV, but in two it found only a barrier 0.3 or 0.5 eV (5 or 48%) higher. Of eight with a partial or stray path, it lowered one by 1.05 eV (75% of those barriers' mean). Of 11 with no barrier, it gave a saddle in one. ", "Energies are electronic ones, extrapolated to no smearing, with no zero-point, thermal or entropy terms and no spin–orbit coupling. They hold for this slab and coverage, and the slab's size wasn't varied for this case."], "reacting_bonds": {"mechanism_searched": "The reacting Ge atom gains F, and the Ge atom from which it parts gains H.", "site_and_mechanism": "directly", "bonds_to_form": ["Ge49–F88", "Ge55–H89"], "bonds_to_break": ["F88–H89", "Ge49–Ge55"]}, "outcome": "One saddle was found on the path.", "values": [{"quantity": "barrier", "definition": "The energy of the saddle less that of the adsorbed complex. The path itself starts 0.03 eV above the latter, and no barrier between those two was calculated.", "eV": {"r²SCAN+rVV10": 2.1, "HSE06-D3(BJ)": 2.37, "rev-vdW-DF2": 1.96, "RPBE": 2.35, "ωB97M-V on a cluster": 2.35, "r²SCAN+rVV10 on a finer k-mesh": 2.1}, "agreement": "The slab's 3 methods with dispersion span 0.41 eV, or 20% of r²SCAN+rVV10's value.", "zero_point_term_to_add_eV": {"r²SCAN+rVV10": -0.11}}, {"quantity": "saddle's energy from the gas", "definition": "The energy of the saddle less that of the reactants apart. It's negative where the saddle lies below the gas's level.", "eV": {"r²SCAN+rVV10": 1.89, "HSE06-D3(BJ)": 2.19, "rev-vdW-DF2": 1.77, "RPBE": 2.31, "ωB97M-V on a cluster": 2.19, "r²SCAN+rVV10 on a finer k-mesh": 1.89}, "agreement": "The slab's 3 methods with dispersion agree on the sign, and span 0.42 eV, or 22% of r²SCAN+rVV10's value. RPBE, without dispersion, has the same sign as r²SCAN+rVV10.", "zero_point_term_to_add_eV": {"r²SCAN+rVV10": -0.06}}, {"quantity": "reverse barrier", "definition": "The energy of the saddle less that of the path's end.", "eV": {"r²SCAN+rVV10": 1.19, "HSE06-D3(BJ)": 1.26, "rev-vdW-DF2": 1.0, "RPBE": 1.05, "ωB97M-V on a cluster": 1.47, "r²SCAN+rVV10 on a finer k-mesh": 1.21}, "agreement": "The slab's 3 methods with dispersion span 0.26 eV, or 22% of r²SCAN+rVV10's value.", "zero_point_term_to_add_eV": {"r²SCAN+rVV10": -0.1}}, {"quantity": "adsorption energy", "definition": "The energy of the adsorbed complex less that of the reactants apart. It's negative where the gas binds, before it reacts. Only places near the reacting sites were searched.", "eV": {"r²SCAN+rVV10": -0.21, "HSE06-D3(BJ)": -0.18, "rev-vdW-DF2": -0.19, "RPBE": -0.03, "ωB97M-V on a cluster": -0.16, "r²SCAN+rVV10 on a finer k-mesh": -0.21}, "agreement": "The slab's 3 methods with dispersion agree on the sign, and span 0.03 eV, or 14% of r²SCAN+rVV10's value.", "zero_point_term_to_add_eV": {"r²SCAN+rVV10": 0.05}}, {"quantity": "reaction energy", "definition": "The energy of the path's end less that of the reactants apart. It's negative where the step releases energy. The product is the minimum in which this path ends, and may not be the lowest.", "eV": {"r²SCAN+rVV10": 0.7, "HSE06-D3(BJ)": 0.93, "rev-vdW-DF2": 0.78, "RPBE": 1.26, "ωB97M-V on a cluster": 0.73, "r²SCAN+rVV10 on a finer k-mesh": 0.68}, "agreement": "The slab's 3 methods with dispersion agree on the sign, and span 0.23 eV, or 33% of r²SCAN+rVV10's value. RPBE, without dispersion, has the same sign as r²SCAN+rVV10.", "zero_point_term_to_add_eV": {"r²SCAN+rVV10": 0.03}}, {"quantity": "reaction energy to the lowest product found", "definition": "The same equation's energy, to the lowest product found, which was built from another form of it by exchanging two groups on the reacting atom, and relaxed by DFT. No path to that product was calculated. This case's series take this value. Its route or site: directly. In it Ge49 is bonded to F88, C84, Ge57 and Ge45; Ge55 is bonded to H78, H89, Ge38 and Ge53; F88 is bonded to Ge49; H89 is bonded to Ge55.", "eV": {"r²SCAN+rVV10": 0.47, "HSE06-D3(BJ)": 0.7, "rev-vdW-DF2": 0.56, "RPBE": 1.06, "r²SCAN+rVV10 on a finer k-mesh": 0.46}, "agreement": "The slab's 3 methods with dispersion agree on the sign, and span 0.23 eV, or 49% of r²SCAN+rVV10's value. RPBE, without dispersion, has the same sign as r²SCAN+rVV10."}], "rate_constants": {"about": "log₁₀ of rates in s⁻¹ over one saddle at one site, by harmonic transition-state theory. Each takes its method's energies, and r²SCAN+rVV10's quantum vibrations of the atoms that the zero-point terms cover, with those under 50 cm⁻¹ raised to that. The spread is that of the methods with dispersion. It isn't the whole error, since tunnelling, other paths, anharmonic motion and the other atoms' entropy are left out. None is given where a barrier is too low for the theory, or from a molecule that the method binds by under 3kT. They haven't been checked against measurements, and aren't rates of growth or etching.", "tables": [{"of": "From the gas over the saddle. It's for a free site and an ideal gas at 1 Torr, and holds while adsorbed molecules mostly desorb again. None is given where they would mostly fill the site.", "rates": [{"celsius": 25, "log10_per_second": {"r²SCAN+rVV10": -27.8, "HSE06-D3(BJ)": -32.8, "rev-vdW-DF2": -25.7, "RPBE": -34.9, "ωB97M-V on a cluster": -32.8}, "spread_in_decades": 7.1}, {"celsius": 250, "log10_per_second": {"r²SCAN+rVV10": -14.5, "HSE06-D3(BJ)": -17.4, "rev-vdW-DF2": -13.3, "RPBE": -18.6, "ωB97M-V on a cluster": -17.4}, "spread_in_decades": 4.1}, {"celsius": 600, "log10_per_second": {"r²SCAN+rVV10": -7.3, "HSE06-D3(BJ)": -9.1, "rev-vdW-DF2": -6.6, "RPBE": -9.8, "ωB97M-V on a cluster": -9.1}, "spread_in_decades": 2.5}]}, {"of": "From the adsorbed complex over the saddle. The molecule can desorb instead, so this doesn't rank gases by how readily they react.", "rates": [{"celsius": 25, "log10_per_second": {"r²SCAN+rVV10": -21.7, "HSE06-D3(BJ)": -26.2, "rev-vdW-DF2": -19.4, "RPBE": null, "ωB97M-V on a cluster": -25.9}, "spread_in_decades": 6.8}, {"celsius": 250, "log10_per_second": {"r²SCAN+rVV10": -7.2, "HSE06-D3(BJ)": null, "rev-vdW-DF2": -5.9, "RPBE": null, "ωB97M-V on a cluster": null}}]}, {"of": "Backwards from the path's end over the saddle.", "rates": [{"celsius": 25, "log10_per_second": {"r²SCAN+rVV10": -5.4, "HSE06-D3(BJ)": -6.6, "rev-vdW-DF2": -2.1, "RPBE": -3.0, "ωB97M-V on a cluster": -10.0}, "spread_in_decades": 7.9}, {"celsius": 250, "log10_per_second": {"r²SCAN+rVV10": 2.9, "HSE06-D3(BJ)": 2.2, "rev-vdW-DF2": 4.7, "RPBE": 4.2, "ωB97M-V on a cluster": 0.2}, "spread_in_decades": 4.5}, {"celsius": 600, "log10_per_second": {"r²SCAN+rVV10": 7.3, "HSE06-D3(BJ)": 6.9, "rev-vdW-DF2": 8.4, "RPBE": 8.1, "ωB97M-V on a cluster": 5.7}, "spread_in_decades": 2.7}]}]}, "states": {"about": "All of these are r²SCAN+rVV10's, unless a key names another method. An atom's number is its place in the cell, and a bonded neighbour is any atom within about 1.3 times the sum of the covalent radii, which at a saddle can be a mere contact. Energies count from the surface before the step, with any arriving gas far away. An imaginary wavenumber is from DFT's curvature along a direction that the optimiser's model gave, so its size is roughly a lower limit. Stiff vibrations are the harmonic ones above 1300 cm⁻¹, of the atoms around the reacting bonds alone. A slab's gap and edges are those of the whole thin slab at its k-points, surface states and underside included, so they aren't the material's own. Those points omit Γ, so they can overstate even the slab's gap, and serve only to compare states. Where a molecule has no bound empty level, its LUMO is a state of its box. The dipole is the whole cell's, and is positive where its positive end is on top. Bader's charges are left out where their basins were doubtful, and on a slab with covalent bonds between like atoms, where their signs can mislead. Hirshfeld's are on another scale, and are usually several times smaller. ", "in_order": [{"state": "the surface before the step", "is": "a minimum", "lengths_Å": {"Ge49–Ge55": 2.43}, "stiff_vibrations_per_cm": [1435, 1437, 2034, 2037, 2058, 3026, 3122, 3130], "bonded_neighbours_Å": {"Ge49": "C84 1.97, Ge55 2.43, Ge57 2.43, Ge45 2.45", "Ge55": "H78 1.54, Ge38 2.43, Ge49 2.43, Ge53 2.43"}, "hirshfeld_charges_e": {"Ge49": 0.11, "Ge55": 0.05}, "gap_eV": {"r²SCAN+rVV10": 2.12, "HSE06-D3(BJ)": 2.47}, "band_edges_from_the_vacuum_eV": {"r²SCAN+rVV10": {"highest_filled": -4.87, "lowest_empty": -2.74}, "HSE06-D3(BJ)": {"highest_filled": -5.03, "lowest_empty": -2.57}}, "dipole_e_Å": 0.07}, {"state": "the arriving gas", "is": "a molecule of HF", "lengths_Å": {"F88–H89": 0.92}, "stiff_vibrations_per_cm": [4055], "bonded_neighbours_Å": {"F88": "H89 0.92", "H89": "F88 0.92"}, "hirshfeld_charges_e": {"F88": -0.22, "H89": 0.22}, "homo_lumo_gap_eV": {"r²SCAN+rVV10": 9.72, "HSE06-D3(BJ)": 10.73}}, {"state": "the adsorbed complex", "is": "a minimum off the path, the lowest that was found with the gas whole, which may lie at another site", "energy_eV": -0.21, "lengths_Å": {"F88–H89": 0.93, "H89–H80": 1.63, "H89–Ge57": 2.77}, "bonded_neighbours_Å": {"Ge57": "H80 1.56, Ge40 2.43, Ge51 2.44, Ge49 2.44", "H80": "Ge57 1.56", "F88": "H89 0.93", "H89": "F88 0.93"}, "hirshfeld_charges_e": {"Ge57": 0.06, "H80": -0.06, "F88": -0.2, "H89": 0.14}, "gap_eV": {"r²SCAN+rVV10": 2.12, "HSE06-D3(BJ)": 2.47}, "dipole_e_Å": -0.18}, {"state": "the path's start", "is": "a minimum", "energy_eV": -0.18, "lengths_Å": {"Ge49–F88": 4.25, "Ge55–H89": 3.47, "F88–H89": 0.93, "Ge49–Ge55": 2.43}}, {"state": "the saddle", "is": "a saddle", "energy_eV": 1.89, "lengths_Å": {"Ge49–F88": 2.66, "Ge55–H89": 1.67, "F88–H89": 1.62, "Ge49–Ge55": 2.95}, "angles_deg": {"H89–F88–Ge49": 39, "Ge55–Ge49–F88": 65, "F88–H89–Ge55": 134, "Ge49–Ge55–H89": 30}, "imaginary_wavenumber_per_cm": 397, "bonded_neighbours_Å": {"Ge49": "H89 1.73, C84 1.96, Ge57 2.42, Ge45 2.44, Ge55 2.95", "Ge55": "H78 1.54, H89 1.67, Ge38 2.44, Ge53 2.45, Ge49 2.95", "F88": "none", "H89": "Ge55 1.67, Ge49 1.73"}, "hirshfeld_charges_e": {"Ge49": 0.2, "Ge55": 0.14, "F88": -0.29, "H89": -0.03}, "gap_eV": {"r²SCAN+rVV10": 1.93, "HSE06-D3(BJ)": 2.31}, "dipole_e_Å": 0.03}, {"state": "the path's end", "is": "a minimum", "energy_eV": 0.7, "lengths_Å": {"Ge49–F88": 1.8, "Ge55–H89": 1.53, "F88–H89": 2.41, "Ge49–Ge55": 3.75}, "bonded_neighbours_Å": {"Ge49": "F88 1.80, C84 1.96, Ge45 2.44, Ge57 2.45", "Ge55": "H89 1.53, H78 1.54, Ge53 2.43, Ge38 2.43", "F88": "Ge49 1.80", "H89": "Ge55 1.53"}, "hirshfeld_charges_e": {"Ge49": 0.27, "Ge55": 0.11, "F88": -0.21, "H89": -0.07}, "gap_eV": {"r²SCAN+rVV10": 2.07, "HSE06-D3(BJ)": 2.42}, "dipole_e_Å": 0.02}]}, "structures": {"about": "Positions in Å of the reacting groups and the atoms that hold them, with the vacuum along +z. The minima and saddles are r²SCAN+rVV10's. The slab is periodic in its plane, so two bonded atoms may be printed a cell apart.", "the path's start": "Ge38 4.00 4.23 13.24; Ge45 6.00 0.01 13.27; Ge49 6.02 1.43 15.27; Ge53 2.00 1.45 15.17; Ge55 4.02 2.81 15.22; Ge57 7.99 2.84 15.19; H78 3.97 3.72 16.47; C84 6.14 0.40 16.95; F88 3.35 0.83 18.52; H89 2.83 0.74 17.74", "the saddle": "Ge38 4.02 4.26 13.19; Ge45 6.03 -0.05 13.25; Ge49 6.25 1.28 15.28; Ge53 1.89 1.45 15.31; Ge55 3.82 2.96 15.25; Ge57 8.00 2.94 15.17; H78 4.12 3.75 16.53; C84 6.45 0.41 17.03; F88 3.96 -0.05 15.62; H89 4.54 1.45 15.43", "the path's end": "Ge38 3.96 4.29 13.24; Ge45 6.09 -0.13 13.21; Ge49 6.37 0.89 15.41; Ge53 1.95 1.51 15.27; Ge55 3.54 3.34 15.45; Ge57 7.86 2.83 15.22; H78 2.73 4.46 16.13; C84 6.89 0.10 17.12; F88 4.62 0.86 15.82; H89 4.81 3.21 16.29"}, "run_times": ["relaxations with the learned potential PET-MAD and D3(BJ) (87 atoms): 46 s on 8 vCPUs (AMD EPYC).", "search for the step's paths with the learned potential PET-MAD and D3(BJ) (89 atoms): 772 s on 16 vCPUs (Intel Xeon).", "starts for a second search with the learned potential PET-MAD and D3(BJ) (89 atoms): 305 s on 8 vCPUs (AMD EPYC).", "searches for saddles and their ends with a learned potential, and not DFT (89 atoms): 21 s on one shared H100.", "single points on a second search's paths with the learned potential PET-MAD and D3(BJ) (89 atoms): 51 s on 4 vCPUs (AMD EPYC).", "search for the lowest product with the learned potential PET-MAD and D3(BJ) (89 atoms): 290 s on 16 vCPUs (AMD EPYC).", "first guesses at the step's saddles with the learned potential PET-MAD and D3(BJ) (89 atoms): 338 s on 16 vCPUs (AMD EPYC).", "relaxations with a learned potential, and not DFT (89 atoms): 37 s on one shared H100.", "checks of the proposed structures with the learned potential PET-MAD and D3(BJ) (89 atoms): 26 s on 8 vCPUs (Intel Xeon).", "single points of a molecule or a capped cluster in HSE06-D3(BJ), ωB97M-V, r²SCAN+rVV10, in a triple-zeta basis, in PySCF, 4 runs (23 to 25 atoms): 160 to 219 s each on 16 vCPUs (AMD EPYC).", "single points of a molecule or a capped cluster in HSE06-D3(BJ), ωB97M-V, r²SCAN+rVV10, in a triple-zeta basis, in PySCF (2 atoms): 10 s on 8 vCPUs (AMD EPYC)."]}